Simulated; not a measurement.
{"material": "Rb2Zn5Sb4", "space_group": "Cmcm (63)", "method": "Plane-wave PAW DFT in our DFT code, on a perfect, fully ordered crystal, which may really be disordered, or stable only at another pressure or temperature. The main method, r²SCAN, relaxed it at 0 K within its space group, and searched its primitive cell for a lower electronic or magnetic state. Its Fermi surface is in r²SCAN, PBEsol, LAK (the meta-GGA of Lebeda, Aschebrock and Kümmel), HSE06 and r²SCAN with spin–orbit coupling, all from that structure and any moments, with no further search. Spin–orbit coupling is left out unless it's named. The interpolated bands were cut into sheets at a row of energies, for a thermal mean at 295 K, and Chambers's formula was summed over the electrons' semiclassical orbits on them, without magnetic breakdown. Except in any section on phonons, the scattering isn't calculated. Every state is assumed to have either the same mean free path λ or the same relaxation time, whose size then cancels from the weak-field Hall coefficient.", "definitions": "The Hall tensor R is that of E = (R B) × J, and is negative for electrons. Its mean is a third of its trace. The Hall density is 1/|eR|, from that mean, and counts the carriers only for a single round pocket. ρλ is the resistivity times an equal path, and its mean is that of the mean conductivity. The Hall mobility is the size of the mean R over the mean resistivity, so in an anisotropic metal it mixes directions. It's left out where the anisotropy is extreme, or puts it above the mobility for every choice of axes. The ballistic conductance is per area of the named plane. x lies along a, y in the plane of a and b, and z at right angles to both.", "tests": "Our tests, as shares of a Hall tensor's largest component (or of 0.5e-10 m³/C, if that is more), for assumed scattering: in the main method, finer meshes and sheets moved about 4,000 metals' tensors at 0 K by a median 0.3%, about one in 100 by over 10%, and the worst by 56%. Our own sum over the triangles stands in for the orbits where the usual sheets failed, where ρλ differs over tenfold between directions, or where the tensors at 0 and 295 K lie very far apart. In PBEsol, VASP with BoltzTraP2 repeated 131 cells of up to 8 atoms within a median 2.5% for equal paths and 5% for equal times, though a tenth were over about 20% off, and the worst 73%. The finer settings moved the mean transverse magnetoresistance at 100 T nm by a median 0.3% of itself and up to 20%, where it's over 0.001%. HSE06's k-mesh is twice as coarse as the others', and neither it nor the phonons' meshes were tested.", "lab_check": "Our Hall coefficients missed their lab check, which was fixed beforehand for equal paths. In 15 nonmagnetic compounds at room temperature, two of them silicides and none an aluminide, the main method's differed from the measured ones by a median 59%, with one sign wrong, and 5 of 14 elements' signs were wrong too. For equal times the compounds' differed by 57%, with no sign wrong. With the phonons' own scattering they differed by 39%, with no sign wrong, in the 14 that gave a value. Most of the measurements are of films or were read off figures, and three doubtful ones were left out. Other studies of three of our worst misses, which we looked for only afterwards, differ from those used by up to tenfold and lie nearer to ours, so these figures may overstate our errors up to twofold.", "doubts": ["Dispersion may matter to its structure, and was left out, so any weakly bound layers or chains may lie too far apart.", "Some of these results are doubtful; see the notes after them."], "with_the_phonons'_scattering": "Its phonons weren't calculated, so its stability is unchecked too.", "Hall_coefficient_at_295_K_for_assumed_scattering_1e-10_m3_C": {"r²SCAN": {"equal_mean_free_paths": {"field along a": -463.0, "field along b": -332.0, "field along c": 244.0, "mean": -184.0}, "equal_relaxation_times": {"field along a": -1650.0, "field along b": -1210.0, "field along c": -1060.0, "mean": -1310.0}}, "PBEsol": {"equal_mean_free_paths": {"field along a": 34.6, "field along b": -28.1, "field along c": 98.1, "mean": 34.9}, "equal_relaxation_times": {"field along a": -282.0, "field along b": -214.0, "field along c": -187.0, "mean": -228.0}}, "LAK": {"equal_mean_free_paths": {"field along a": -2550.0, "field along b": -1650.0, "field along c": -123.0, "mean": -1440.0}, "equal_relaxation_times": {"field along a": -4980.0, "field along b": -3640.0, "field along c": -3200.0, "mean": -3940.0}}, "r²SCAN with spin–orbit coupling": {"equal_mean_free_paths": {"field along a": -38.1, "field along b": -201.0, "field along c": 155.0, "mean": -28.2}, "equal_relaxation_times": {"field along a": -577.0, "field along b": -631.0, "field along c": -427.0, "mean": -545.0}}}, "no_result": {"HSE06": "It has a gap, or at least no Fermi surface that could be resolved at 0 K."}, "its_mean_for_equal_paths": {"sign": "The methods disagree on its sign.", "range_across_methods_1e-10_m3_C": 1470.0, "as_percent_of_their_mean_size": 350.0, "equal_times_give_the_opposite_sign_in": ["PBEsol"]}, "from_that_mean": {"r²SCAN": {"sign": "as of electrons", "Hall_density_1e22_per_cm3": 0.034, "Hall_density_per_atom": 0.00909, "Hall_mobility_for_each_nm_of_path_cm2_V_s": 3.08}, "LAK": {"sign": "as of electrons", "Hall_density_1e22_per_cm3": 0.00433, "Hall_density_per_atom": 0.00116, "Hall_mobility_for_each_nm_of_path_cm2_V_s": 10.2}, "r²SCAN with spin–orbit coupling": {"sign": "as of electrons", "Hall_density_1e22_per_cm3": 0.221, "Hall_density_per_atom": 0.0593, "Hall_mobility_for_each_nm_of_path_cm2_V_s": 0.774}}, "by_band_in_r²SCAN_for_equal_paths": {"about": "The bands near the Fermi level, upwards in energy, but for those with next to no part. Two that a screw axis sticks together on a face of the zone count as one.", "bands": [{"percent_of_the_conductivity": 0.1, "part_of_the_mean_Hall_coefficient_1e-10_m3_C": 4.62}, {"percent_of_the_conductivity": 49.2, "part_of_the_mean_Hall_coefficient_1e-10_m3_C": 535.0}, {"percent_of_the_conductivity": 50.7, "part_of_the_mean_Hall_coefficient_1e-10_m3_C": -724.0}]}, "magnetoresistance": {"about": "The rise of the resistivity in a field, in % and to no finer than 0.001, for equal paths. It depends only on the field times the path. A mean is over fields and currents along x, y and z. These values have no lab check.", "transverse_mean": {"r²SCAN": {"100 T nm": 5.6, "1000 T nm": 270.0}, "PBEsol": {"100 T nm": 4.2, "1000 T nm": 160.0}, "LAK": {"100 T nm": 7.5, "1000 T nm": 370.0}, "r²SCAN with spin–orbit coupling": {"100 T nm": 4.3, "1000 T nm": 200.0}}, "longitudinal_mean": {"r²SCAN": {"100 T nm": 0.32, "1000 T nm": 1.9}, "PBEsol": {"100 T nm": 0.46, "1000 T nm": 3.2}, "LAK": {"100 T nm": 0.29, "1000 T nm": 1.6}, "r²SCAN with spin–orbit coupling": {"100 T nm": 0.23, "1000 T nm": 1.7}}, "in_r²SCAN_at_100_T_nm": {"field along x": {"current along x": 0.13, "current along y": 3.6, "current along z": 5.5}, "field along y": {"current along x": 4.6, "current along y": 0.48, "current along z": 6.6}, "field along z": {"current along x": 7.2, "current along y": 5.8, "current along z": 0.35}}}, "Fermi_surface": {"r²SCAN": {"rho_lambda_1e-16_ohm_m2": {"along a": 411.0, "along b": 940.0, "along c": 654.0, "mean": 597.0}, "mean_speed_1e5_m_s": 4.69, "ballistic_conductance_1e15_S_m2": {"(001)": 0.0111, "(100)": 0.0155, "(010)": 0.00937, "(110)": 0.0117, "(101)": 0.0144, "(011)": 0.00995, "(111)": 0.0118}}, "PBEsol": {"rho_lambda_1e-16_ohm_m2": {"along a": 153.0, "along b": 319.0, "along c": 199.0, "mean": 204.0}, "mean_speed_1e5_m_s": 4.96, "ballistic_conductance_1e15_S_m2": {"(001)": 0.0357, "(100)": 0.0427, "(010)": 0.0281, "(110)": 0.0335, "(101)": 0.0416, "(011)": 0.03, "(111)": 0.0341}}, "LAK": {"rho_lambda_1e-16_ohm_m2": {"along a": 968.0, "along b": 2120.0, "along c": 1610.0, "mean": 1410.0}, "mean_speed_1e5_m_s": 4.05, "ballistic_conductance_1e15_S_m2": {"(001)": 0.00459, "(100)": 0.00656, "(010)": 0.00406, "(110)": 0.005, "(101)": 0.00602, "(011)": 0.00426, "(111)": 0.00501}}, "r²SCAN with spin–orbit coupling": {"rho_lambda_1e-16_ohm_m2": {"along a": 304.0, "along b": 419.0, "along c": 391.0, "mean": 364.0}, "mean_speed_1e5_m_s": 4.95, "ballistic_conductance_1e15_S_m2": {"(001)": 0.0202, "(100)": 0.0234, "(010)": 0.0194, "(110)": 0.02, "(101)": 0.0214, "(011)": 0.0191, "(111)": 0.0198}}}, "at_0_K": {"Hall_coefficient_1e-10_m3_C": {"r²SCAN": {"equal_mean_free_paths": {"field along a": -1280.0, "field along b": -347.0, "field along c": 748.0, "mean": -291.0}, "equal_relaxation_times": {"field along a": -2530.0, "field along b": -1510.0, "field along c": -1190.0, "mean": -1750.0}}, "PBEsol": {"equal_mean_free_paths": {"field along a": 118.0, "field along b": -8.39, "field along c": 106.0, "mean": 72.2}, "equal_relaxation_times": {"field along a": -336.0, "field along b": -217.0, "field along c": -193.0, "mean": -249.0}}, "LAK": {"equal_mean_free_paths": {"field along a": -5990.0, "field along b": -262.0, "field along c": 4970.0, "mean": -427.0}, "equal_relaxation_times": {"field along a": -14000.0, "field along b": -8700.0, "field along c": -7200.0, "mean": -9980.0}}, "HSE06": "It has a gap, or at least no Fermi surface that could be resolved at 0 K.", "r²SCAN with spin–orbit coupling": {"equal_mean_free_paths": {"field along a": 66.0, "field along b": -186.0, "field along c": 207.0, "mean": 29.0}, "equal_relaxation_times": {"field along a": -663.0, "field along b": -696.0, "field along c": -457.0, "mean": -605.0}}}, "largest_change_of_a_component_with_finer_meshes_and_sheets_in_r²SCAN": {"equal_mean_free_paths": {"1e-10_m3_C": 2.9, "percent_of_the_largest_component": 0.2}, "equal_relaxation_times": {"1e-10_m3_C": 5.7, "percent_of_the_largest_component": 0.2}}}, "copper_calculated_likewise": {"Hall_coefficient_at_295_K_1e-10_m3_C": {"with_the_phonons'_scattering": {"r²SCAN": -0.399, "PBEsol": -0.389, "RPBE": -0.477}, "equal_mean_free_paths": {"r²SCAN": -0.357, "PBEsol": -0.358, "LAK": -0.35, "HSE06": -0.375}, "equal_relaxation_times": {"r²SCAN": -0.452, "PBEsol": -0.453, "LAK": -0.444, "HSE06": -0.472}}, "transverse_magnetoresistance_at_100_T_nm_percent": {"r²SCAN": 0.027, "PBEsol": 0.027, "LAK": 0.027, "HSE06": 0.028}}, "structure_in_r²SCAN": {"conventional_cell": {"lengths_A": [12.4145, 7.603, 12.4752], "angles_deg": [90.0, 90.0, 90.0]}, "primitive_vectors_A": [[6.2072, -3.8015, 0.0], [6.2072, 3.8015, 0.0], [0.0, 0.0, 12.4752]], "fractional_sites": [["Rb", 0.2233, 0.2233, 0.0], ["Rb", 0.7767, 0.7767, 0.5], ["Rb", 0.7767, 0.7767, 0.0], ["Rb", 0.2233, 0.2233, 0.5], ["Zn", 0.9911, 0.0089, 0.25], ["Zn", 0.0089, 0.9911, 0.75], ["Zn", 0.6606, 0.3394, 0.6093], ["Zn", 0.3394, 0.6606, 0.1093], ["Zn", 0.6606, 0.3394, 0.8907], ["Zn", 0.3394, 0.6606, 0.3907], ["Zn", 0.7462, 0.5373, 0.25], ["Zn", 0.2538, 0.4627, 0.75], ["Zn", 0.4627, 0.2538, 0.25], ["Zn", 0.5373, 0.7462, 0.75], ["Sb", 0.721, 0.279, 0.0999], ["Sb", 0.279, 0.721, 0.5999], ["Sb", 0.721, 0.279, 0.4001], ["Sb", 0.279, 0.721, 0.9001], ["Sb", 0.3969, 0.9201, 0.25], ["Sb", 0.6031, 0.0799, 0.75], ["Sb", 0.0799, 0.6031, 0.25], ["Sb", 0.9201, 0.3969, 0.75]]}, "notes_on_the_results": {"doubts": ["In r²SCAN, PBEsol, LAK and r²SCAN with spin–orbit coupling its Fermi surface is small, so a slight shift of its bands or slight doping could change these values greatly.", "It has a gap, or nearly one, in HSE06, so it may be no metal. A hybrid's coarse mesh can open a false gap.", "For a field along at least one axis, the Hall coefficient's sign depends on the scattering.", "In r²SCAN its bands' parts of the mean Hall coefficient for equal paths nearly cancel, so unequal scattering could change even its sign.", "In r²SCAN its ρλ differs 2.3-fold between directions, so a polycrystal's Hall coefficient can lie far from this mean."]}, "run_times": ["r²SCAN relaxation of the crystal, with a search for lower electronic states, in our DFT code (22 atoms): 450 s on 32 vCPUs (AMD EPYC 9755).", "r²SCAN Fermi sheets at 295 K, with their orbits in a magnetic field, in our DFT code (22 atoms): 142 s on 16 vCPUs (AMD EPYC).", "r²SCAN Fermi sheets at 0 K, with their orbits in a magnetic field, in our DFT code, 2 runs (22 atoms): 84 to 99 s each on 16 vCPUs (AMD EPYC).", "PBEsol Fermi sheets at 295 K, with their orbits in a magnetic field, in our DFT code (22 atoms): 149 s on 16 vCPUs (Intel Xeon).", "PBEsol Fermi sheets at 0 K, with their orbits in a magnetic field, in our DFT code (22 atoms): 82 s on 16 vCPUs (AMD EPYC).", "LAK Fermi sheets at 295 K, with their orbits in a magnetic field, in our DFT code (22 atoms): 141 s on 16 vCPUs (AMD EPYC).", "LAK Fermi sheets at 0 K, with their orbits in a magnetic field, in our DFT code (22 atoms): 119 s on 16 vCPUs (AMD EPYC).", "HSE06 Fermi sheets at 295 K, with their orbits in a magnetic field, in our DFT code (22 atoms): 334 s on 16 vCPUs (AMD EPYC).", "HSE06 Fermi sheets at 0 K, with their orbits in a magnetic field, in our DFT code (22 atoms): 224 s on 16 vCPUs (AMD EPYC).", "r²SCAN with spin–orbit coupling Fermi sheets at 295 K, with their orbits in a magnetic field, in our DFT code (22 atoms): 277 s on 16 vCPUs (AMD EPYC).", "r²SCAN with spin–orbit coupling Fermi sheets at 0 K, with their orbits in a magnetic field, in our DFT code (22 atoms): 493 s on 16 vCPUs (AMD EPYC 9755)."]}